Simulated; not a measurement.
{"formula": "BaZn2(AsO4)2", "space_group": "R-3", "property": "relaxed structure and formation energy", "method": {"name": "r²SCAN", "program": "dft", "known_error": "On oxides and halides in our tests, it missed measured formation enthalpies by 0.07 eV per atom and volumes by 1% on average. Its competing phases and elements may have used any of our builds. Put on one zero, their energies agreed within 0.13 meV per atom in nine of ten, but about one magnetic run in fifty ended in another state."}, "notes": ["A learned potential took the relaxation's first steps, and DFT finished it. No distortion of lower symmetry was looked for, except any that an order of spins or orbitals brings, so the crystal may be unstable against one.", "The hull is built from a list of measured and predicted phases of these elements, in the same method. Most of those were relaxed by a learned potential and then loosely by DFT, which in a few left the potential's cell as it was.", "A label such as O1 counts that element's sites, in the structure's order.", "The formation energy is relative to bcc Ba, hcp Zn, black As (not its usual form) and O₂ molecules.", "The gap in r²SCAN is typically 20 to 30% too narrow, by our tests."], "caution": "Some of these results are doubtful; see the notes after them.", "structure": {"cell": {"a": 5.017, "c": 23.464}, "sites": [["Ba", "3a", 0, 0, 0], ["Zn", "6c", 0, 0, 0.1715], ["As", "6c", 0, 0, 0.4252], ["O", "6c", 0, 0, 0.3544], ["O", "18f", -0.0034, 0.3466, 0.7815]], "relaxed_in": "r²SCAN", "before_relaxation": {"source": "a calculated one from the Open Quantum Materials Database", "space_group": "R-3", "cell": {"a": 5.029, "c": 22.906}, "sites": [["Ba", "3a", 0, 0, 0], ["Zn", "6c", 0, 0, 0.1725], ["As", "6c", 0, 0, 0.4224], ["O", "6c", 0, 0, 0.3489], ["O", "18f", 0.0023, 0.349, 0.7794]]}}, "values": {"formation_energy_eV_per_atom": -1.875, "energy_above_hull_meV_per_atom": 13, "cohesive_energy_eV_per_atom": 4.45, "band_gap_eV": 3.5, "gap_is_direct": false, "least_direct_gap_eV": 3.55, "density_g_per_cm3": 5.32, "volume_Å3_per_atom": 13.11, "magnetic_order": "none", "dimensions_of_bonding": 3, "is_polar": false, "nearest_neighbours_Å": {"As–O": 1.66, "Zn–O": 2.07, "Ba–O": 2.94}, "neighbours": {"Ba": "12 O (6 at 2.94 and 6 at 3.16 Å) [distorted BaO₁₂ cuboctahedron]", "Zn": "6 O (3 at 2.07 and 3 at 2.12 Å) [ZnO₆ octahedron, angles 85 to 94°]", "As": "4 O (1 at 1.66 and 3 at 1.71 Å) [AsO₄ tetrahedron]", "O1": "1 As at 1.66 Å and 3 Ba at 2.94 Å", "O2": "1 As at 1.71 Å, 2 Zn at 2.07 and 2.12 Å and 1 Ba at 3.16 Å"}, "shortest_distances_of_other_pairs_Å": {"Zn–Zn": 2.91}, "lowest_mixture_of_other_formulas": [{"formula": "BaZnAs2O7", "space_group": "P2_1/c", "share_of_atoms": 0.846, "formation_energy_eV_per_atom": -1.904, "structure_is_from": "the Materials Project"}, {"formula": "ZnO", "space_group": "P6_3mc", "share_of_atoms": 0.154, "formation_energy_eV_per_atom": -1.636, "structure_is_from": "the Materials Project"}], "energy_above_that_mixture_meV_per_atom": -12}, "measured": ["Measured on BaZn2As2O8 (P21/c): volume 15.90 Å³/atom (diffraction)."], "notes_on_the_results": {"notes": ["Through its 12 O, Ba shares faces with 2 Zn, edges with 6 Ba and 6 As, and corners with 6 Zn. Through its 6 O, Zn shares a face with 1 Ba, edges with 3 Zn, and corners with 3 Ba and 6 As. Through its 4 O, As shares edges with 3 Ba, and corners with 6 Zn.", "The crystal lies 13 meV per atom above another structure of this formula, a measured one (COD 9004481) in space group P2_1/c. That structure has a formation energy of −1.888 eV per atom and 16.0 Å³ per atom, and is listed with 52 atoms in its primitive cell. On its own mesh of k-points, that structure's gap is 3.9 eV in r²SCAN.", "No moments survive from a start with parallel spins.", "The band gap is indirect, from a point near k = (0.32, 0.34, 0) to Γ. The least direct gap lies at Γ. Here k is in the reciprocal axes of the conventional cell."]}, "run_times": {"relaxation_and_ground_state": ["The learned potential PET-MAD, first guess at the structure, which DFT may not use (13 atoms): 17 s on 4 vCPUs (AMD EPYC).", "r²SCAN single point, 2 runs (13 atoms): 11 s (64 k-points, spin-polarised) and 13 s (256 k-points) on 4 vCPUs (AMD EPYC).", "r²SCAN relaxation (13 atoms, 64 k-points, 6 steps): 12 s on 4 vCPUs (AMD EPYC).", "r²SCAN single point with band energies, 3 runs (13 atoms, 64 k-points): from 7 s (bands at 18 k-points) to 16 s (bands at 69 k-points) on 4 vCPUs (AMD EPYC), summing to 34 s.", "Together these used 5.8 vCPU-minutes."]}}